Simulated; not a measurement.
{"formula": "Al2CS", "space_group": "P-4m2", "property": "phonon spectrum", "method": {"name": "harmonic phonons by finite displacements in r²SCAN", "program": "The DFT code for the forces and phonopy 4.13 for the interpolation, with our own scripts for the force constants and sums", "known_error": "In our tests of r²SCAN on insulators without moments, the highest optical frequency at Γ, without any longitudinal shift, was typically 1.3% from the measured one (91 crystals) and the entropy at 298 K 1.2% (62), with nine in ten within about 6 and 4%, but one soft polar mode was 30% too low."}, "notes": ["The force constants are from frozen waves at 10 distinct wavevectors, on a superlattice that is at least 13 Å across.", "The LO–TO splitting is from Born charges and ε∞ found by perturbation theory with r²SCAN.", "The optical frequencies at Γ are without the shift of the longitudinal modes.", "The sums over the modes are given whether or not the crystal survives to each temperature, and leave out anharmonicity and thermal expansion.", "An instability between the calculated wavevectors could be missed, as could a weak one to a uniform strain.", "The Debye temperature is that of a Debye spectrum with the same mean frequency, and can lie far from the usual one, which rests on the sound waves.", "The dispersion's lines are in the reciprocal axes of the conventional cell, and run from Γ up to the wave that doubles the primitive cell. A point with * is interpolated, which is least sure for the lowest branches, and can make a real mode imaginary. At ζ = 0 the longitudinal modes have their shift for that direction."], "caution": "The crystal's structure or ground state is in some doubt; see the notes after the results.", "structure": {"cell": {"a": 3.443, "c": 5.131}, "sites": [["Al", "2g", 0, 0.5, 0.1885], ["C", "1a", 0, 0, 0], ["S", "1c", 0.5, 0.5, 0.5]], "relaxed_in": "r²SCAN", "starting_structure": "a calculated one from the Open Quantum Materials Database"}, "values": {"has_imaginary_modes": false, "highest_frequency_cm-1": 809, "optical_frequencies_at_gamma_cm-1": [237, 237, 357, 357, 396, 473, 613, 715, 715], "highest_longitudinal_frequency_at_gamma_cm-1": 809, "frequencies_at_zone_boundary_cm-1": {"Z": [137, 137, 200, 200, 262, 271, 364, 364, 524, 714, 714, 717], "R": [160, 161, 164, 166, 360, 374, 382, 443, 471, 618, 694, 715], "X": [169, 180, 229, 267, 324, 327, 355, 401, 478, 624, 692, 749], "M": [213, 229, 229, 270, 363, 375, 375, 468, 492, 617, 695, 695], "A": [245, 245, 291, 316, 366, 366, 368, 400, 452, 620, 706, 706]}, "dispersion_cm-1": {"(ζ, 0, 0)": {"ζ = 0": [0, 0, 0, 237, 237, 357, 388, 396, 473, 613, 715, 809], "ζ = 1/8*": [38, 69, 116, 235, 263, 357, 378, 403, 461, 613, 713, 804], "ζ = 1/4*": [82, 137, 206, 227, 305, 356, 368, 399, 448, 614, 706, 786], "ζ = 3/8*": [130, 197, 208, 262, 309, 352, 356, 399, 464, 620, 697, 762], "ζ = 1/2": [169, 180, 229, 267, 324, 327, 355, 401, 478, 624, 692, 749]}, "(ζ, ζ, 0)": {"ζ = 0": [0, 0, 0, 237, 237, 357, 388, 396, 473, 613, 715, 809], "ζ = 1/8*": [90, 102, 139, 260, 264, 350, 389, 395, 449, 611, 715, 798], "ζ = 1/4": [162, 180, 246, 288, 304, 352, 385, 403, 424, 605, 715, 771], "ζ = 3/8*": [204, 219, 247, 276, 356, 368, 371, 441, 457, 610, 704, 727], "ζ = 1/2": [213, 229, 229, 270, 363, 375, 375, 468, 492, 617, 695, 695]}, "(0, 0, ζ)": {"ζ = 0": [0, 0, 0, 237, 237, 357, 357, 445, 473, 713, 715, 715], "ζ = 1/8*": [44, 44, 73, 234, 234, 357, 357, 416, 492, 714, 715, 715], "ζ = 1/4*": [85, 85, 142, 225, 225, 360, 360, 371, 510, 715, 715, 715], "ζ = 3/8*": [120, 120, 207, 210, 210, 321, 362, 362, 521, 714, 714, 717], "ζ = 1/2": [137, 137, 200, 200, 262, 271, 364, 364, 524, 714, 714, 717]}}, "density_of_states": {"bin_width_cm-1": 50, "percent_of_modes": [0, 1, 4, 10, 13, 7, 6, 19, 10, 4, 0, 0, 7, 2, 13, 3, 0]}, "mean_frequency_cm-1": 400, "mean_frequency_by_element_cm-1": {"Al": 346, "C": 613, "S": 295}, "debye_temperature_of_the_mean_frequency_K": 767, "widest_gap_cm-1": 81, "branch_groups": [{"branches": 9, "range_cm-1": [0, 524], "kinetic_energy_percent": {"Al": 61, "S": 33}}, {"branches": 3, "range_cm-1": [605, 809], "kinetic_energy_percent": {"C": 82, "Al": 18}}], "zero_point_energy_meV_per_atom": 74.4, "vibrational_free_energy_meV_per_atom": {"50 K": 74, "100 K": 74, "200 K": 68, "298 K": 55, "600 K": -19, "1000 K": -171}, "vibrational_entropy_J_per_K_mol_atoms": {"50 K": 0.4, "100 K": 2.6, "200 K": 9.2, "298 K": 15.7, "600 K": 30.2, "1000 K": 42.3}, "isochoric_heat_capacity_J_per_K_mol_atoms": {"50 K": 1.2, "100 K": 5.8, "200 K": 13.8, "298 K": 18.2, "600 K": 22.8, "1000 K": 24.1}, "isochoric_specific_heat_at_298_K_J_per_g_K": 0.742, "mean_on_site_force_constant_N_per_m": {"Al": 226, "C": 289, "S": 182}, "rms_displacement_along_one_axis_at_298_K_Å": {"Al": 0.071, "C": 0.071, "S": 0.07}, "rms_displacement_along_one_axis_at_0_K_Å": {"Al": 0.047, "C": 0.053, "S": 0.046}, "rms_displacement_by_axis_at_298_K_Å": {"Al": {"c": 0.071, "perpendicular to c": 0.07}, "C": {"c": 0.074, "perpendicular to c": 0.069}, "S": {"c": 0.066, "perpendicular to c": 0.072}}}, "ground_state": {"method": "r²SCAN", "program": "dft", "energy_above_hull_meV_per_atom": 48, "magnetic_order": "none"}, "notes_on_the_results": {"notes": ["The zone's boundary is listed only where a wave doubles the cell. The softest mode there has 67% of its kinetic energy on Al, 22% on S and 11% on C, and moves the atoms mostly perpendicular to c. Al moves furthest.", "The remaining notes are on the crystal's structure and ground state.", "The crystal lies 48 meV per atom above another structure of this formula, one from OQMD in space group I-42d.", "At its size, the gap in r²SCAN is typically 20 to 40% too narrow, by our tests, and can be under half the real one."]}, "run_times": {"this_property": ["r²SCAN single point, 7 runs (4 atoms, 864 k-points): 12 to 22 s each on 4 vCPUs (AMD EPYC), summing to 2.1 min.", "r²SCAN single point, 37 runs: from 7 s (8 atoms, 432 k-points) to 14 s (16 atoms, 216 k-points) on 16 vCPUs (AMD EPYC), summing to 6.3 min.", "r²SCAN DFPT permittivity and Born charges with their ground state (4 atoms, 256 k-points, further k-points of its own for the field's response): 18 s on 4 vCPUs (AMD EPYC).", "phonopy, phonon spectrum and thermal properties from given force constants (4 atoms): 1 s on 4 vCPUs (Intel Xeon).", "phonopy, phonon density of states from given force constants (4 atoms): 1 s on 4 vCPUs (Intel Xeon).", "phonopy, phonon dispersion from given force constants (4 atoms): 1 s on 4 vCPUs (Intel Xeon).", "Together these used 1.8 vCPU-hours."]}}